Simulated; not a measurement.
{"formula": "TlPaS3", "space_group": "R-3", "property": "relaxed structure and formation energy", "method": {"name": "r²SCAN+rVV10", "program": "dft", "known_error": "On compounds of Pa to Cm in our tests, with or without rVV10, it missed over 50 measured formation enthalpies by 0.07 to 0.08 eV per atom and 147 volumes by 2.2% on average. Its competing phases and elements may have used any of our builds. Put on one zero, their energies agreed within 0.13 meV per atom in nine of ten, but about one magnetic run in fifty ended in another state."}, "notes": ["A learned potential took the relaxation's first steps, and DFT finished it. No distortion of lower symmetry was looked for, except any that an order of spins or orbitals brings, so the crystal may be unstable against one.", "The values with spin–orbit coupling rest on a further run, with no atom moved. All the others leave it out. With Pa to Cm we haven't tested the coupling's effect on the formation energy against measurement, and it can differ much between functionals and between programs.", "The hull is built from a list of measured and predicted phases of these elements, in the same method. Most of those were relaxed by a learned potential and then loosely by DFT, which in a few left the potential's cell as it was.", "In our tests the cohesive energies of Th to Cm missed by up to 1 eV per atom.", "Without spin–orbit coupling, which lowers free atoms of Tl, Pb, Bi and Po, the cohesive energy is too high.", "The formation energy is relative to hcp Tl, tetragonal Pa and orthorhombic S₈.", "Our list of phases has no other structure of this formula, so none was compared.", "Few compounds of Pa have been made, so a missing competing phase is likelier than usual.", "Protactinium has no stable isotope, so this crystal is radioactive.", "Without spin–orbit coupling, a narrow gap in r²SCAN+rVV10 of a compound of Sb, Te, Hg or Tl can be too wide as well as too narrow.", "With spin–orbit coupling a gap in r²SCAN+rVV10 is usually too narrow, so it needn't be nearer the real one than the gap without."], "values": {"formation_energy_eV_per_atom": -1.388, "energy_above_hull_meV_per_atom": 0, "cohesive_energy_eV_per_atom": 5.08, "band_gap_eV": 1.19, "gap_is_direct": true, "least_direct_gap_eV": 1.19, "density_g_per_cm3": 5.97, "volume_Å3_per_atom": 29.56, "magnetic_order": "none", "formation_energy_with_spin_orbit_eV_per_atom": -1.369, "band_gap_with_spin_orbit_eV": 1.04, "least_direct_gap_with_spin_orbit_eV": 1.04, "dimensions_of_bonding": 3, "is_polar": false, "nearest_neighbours_Å": {"Pa–S": 2.63, "Tl–S": 3.08}, "neighbours": {"Tl": "6 S (3 at 3.08 and 3 at 3.31 Å) [TlS₆ octahedron, angles 68 to 104°]", "Pa": "6 S (3 at 2.63 and 3 at 2.65 Å) [PaS₆ octahedron, angles 79 to 103°]", "S": "2 Pa at 2.63 and 2.65 Å (101° apart) and 2 Tl at 3.08 and 3.31 Å"}, "lowest_mixture_of_other_formulas": [{"formula": "Tl3PaS4", "space_group": "Cmmm", "share_of_atoms": 0.533, "formation_energy_eV_per_atom": -1.038, "structure_is_from": "OQMD"}, {"formula": "Pa2S5", "space_group": "C2/c", "share_of_atoms": 0.467, "formation_energy_eV_per_atom": -1.776, "structure_is_from": "Alexandria"}], "energy_above_that_mixture_meV_per_atom": -5}, "structure": {"cell": {"a": 7.067, "c": 20.502}, "sites": [["Tl", "6c", 0, 0, 0.1357], ["Pa", "6c", 0, 0, 0.3367], ["S", "18f", 0.0064, 0.3999, 0.9262]], "relaxed_in": "r²SCAN+rVV10", "before_relaxation": {"source": "a calculated one from the Open Quantum Materials Database", "space_group": "R-3", "cell": {"a": 7.094, "c": 21.343}, "sites": [["Tl", "6c", 0, 0, 0.1377], ["Pa", "6c", 0, 0, 0.3364], ["S", "18f", 0.0066, 0.3946, 0.9301]]}}, "notes_on_the_results": {"notes": ["Through its 6 S, Tl shares a face with 1 Pa, edges with 3 Tl, and corners with 9 Pa. Through its 6 S, Pa shares a face with 1 Tl, edges with 3 Pa, and corners with 9 Tl.", "The relaxed crystal is itself among the listed phases, one from OQMD.", "No moments survive from a start with parallel spins.", "The band gap is direct, at the zone-boundary point k = (0, 0, 1.5). Here k is in the reciprocal axes of the conventional cell."]}, "run_times": {"relaxation_and_ground_state": ["The learned potential PET-MAD, first guess at the structure, which DFT may not use (10 atoms): 19 s on 4 vCPUs (AMD EPYC).", "r²SCAN+rVV10 single point, 2 runs (10 atoms): 8 s (25 k-points) and 19 s (50 k-points, spin-polarised) on 4 vCPUs (Intel Xeon).", "r²SCAN+rVV10 relaxation, 2 runs (10 atoms): 8 s (162 k-points, 2 steps) and 11 s (50 k-points, 7 steps) on 16 vCPUs (Intel Xeon).", "r²SCAN+rVV10 single point with band energies, 2 runs (10 atoms, 50 k-points): 11 s (bands at 7 k-points) and 19 s (bands at 36 k-points) on 4 vCPUs (Intel Xeon).", "r²SCAN+rVV10+SOC single point with band energies, 2 runs (10 atoms, 25 k-points): 9 s (bands at 7 k-points) and 10 s (with a search for the band edges over many further k-points) on 16 vCPUs (Intel Xeon).", "Together these used 15 vCPU-minutes."]}}